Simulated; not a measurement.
{"formula": "LaCuSe2", "space_group": "P2_1/c", "property": "relaxed structure and formation energy", "method": {"name": "r²SCAN+rVV10", "program": "dft"}, "notes": ["The hull is built from a list of measured and predicted phases of these elements, in the same method. Most of those were relaxed by a learned potential and then loosely by DFT, which in a few left the potential's cell as it was.", "In our tests the cohesive energies of 22 transition metals missed by 0.4 eV per atom on average, and a compound carries its elements' errors in proportion.", "A label such as Se1 counts that element's sites, in the structure's order.", "A crystal with this formula and space group has been made, but this one began from another, predicted structure, and needn't have the same arrangement of atoms.", "The formation energy is relative to double hcp La, fcc Cu and trigonal Se.", "r²SCAN+rVV10 puts Cu's and Ag's filled d levels too high, so such a compound's gap is typically 0.6 to 1.1 eV too narrow, and can close."], "caution": "Some of these results are doubtful; see the notes after them.", "values": {"formation_energy_eV_per_atom": -1.502, "energy_above_hull_meV_per_atom": 46, "cohesive_energy_eV_per_atom": 4.94, "band_gap_eV": 0.21, "gap_is_direct": true, "least_direct_gap_eV": 0.21, "density_g_per_cm3": 6.37, "volume_Å3_per_atom": 23.48, "magnetic_order": "none", "dimensions_of_bonding": 3, "is_polar": false, "nearest_neighbours_Å": {"Cu–Se": 2.37, "La–Se": 2.97}, "neighbours": {"La": "7 Se at 2.97 to 3.30 Å and 1 Cu at 3.33 Å", "Cu": "4 Se at 2.37 to 2.48 Å and 1 La at 3.33 Å [CuSe₄ tetrahedron, angles 94 to 120°]", "Se1": "2 Cu at 2.37 and 2.38 Å (119° apart) and 3 La (1 at 2.97, 1 at 2.99 and 1 at 3.30 Å)", "Se2": "2 Cu at 2.42 and 2.48 Å (172° apart) and 4 La (1 at 3.05, 2 at 3.09 and 1 at 3.18 Å)"}, "lowest_mixture_of_other_formulas": [{"formula": "La10Se19", "space_group": "P4_2/n", "share_of_atoms": 0.725, "formation_energy_eV_per_atom": -2.102, "structure_is_from": "the Materials Project"}, {"formula": "Cu", "share_of_atoms": 0.212}, {"formula": "Cu3Se2", "space_group": "P-42_1m", "share_of_atoms": 0.062, "formation_energy_eV_per_atom": -0.182, "structure_is_from": "the Materials Project"}], "energy_above_that_mixture_meV_per_atom": 34}, "measured": ["Measured: density 6.65 g/cm³ (monoclinic, X-ray).", "Measured: volume 23.06 Å³/atom (diffraction)."], "structure": {"cell": {"a": 6.796, "b": 7.114, "c": 8.148, "beta": 107.51}, "sites": [["La", "4e", 0.2704, 0.2143, 0.4436], ["Cu", "4e", 0.2411, 0.7363, 0.6755], ["Se", "4e", 0.06, 0.7079, 0.8828], ["Se", "4e", 0.5004, 0.0084, 0.2294]], "relaxed_in": "r²SCAN+rVV10", "before_relaxation": {"source": "a calculated one from the Alexandria database", "space_group": "P2_1/c", "cell": {"a": 7.225, "b": 7.586, "c": 8.125, "beta": 112.28}, "sites": [["La", "4e", 0.2449, 0.1562, 0.469], ["Cu", "4e", 0.2584, 0.7159, 0.6816], ["Se", "4e", 0.0648, 0.7093, 0.8721], ["Se", "4e", 0.4616, 0.0556, 0.2294]]}}, "notes_on_the_results": {"notes": ["DFT reaches this structure both by itself and after a learned potential has taken the relaxation's first steps. No distortion of lower symmetry was looked for, except any that an order of spins or orbitals brings, so the crystal may be unstable against one.", "With a gap as narrow as this crystal's, r²SCAN+rVV10 can put the wrong valley lowest, as it does in Ge.", "The crystal's relaxation moved far from the starting structure.", "Through its 7 Se, La shares faces with 2 La, edges with 3 La and 5 Cu, and corners with 6 La and 4 Cu. Through its 4 Se, Cu shares edges with 5 La, and corners with 4 La and 4 Cu (Cu–Se–Cu 119 to 172°).", "The crystal lies 46 meV per atom above another structure of this formula, a measured one (COD 1532579) in space group P2_1/c too but with its atoms arranged differently. That structure has a formation energy of −1.548 eV per atom and 23.0 Å³ per atom, and is listed with 16 atoms in its primitive cell. On its own mesh of k-points, that structure's gap is 1.2 eV in r²SCAN+rVV10.", "No moments survive from a start with parallel spins.", "The band gap is direct, at the zone-boundary point k = (0.5, 0, 0). Here k is in the reciprocal axes of the conventional cell."], "on_the_method": {"known_error": "On compounds with a large volume per atom in our tests, it missed measured formation enthalpies by 0.06 eV per atom and volumes by 1.7% on average. Its competing phases and elements may have used any of our builds. Put on one zero, their energies agreed within 0.13 meV per atom in nine of ten, but about one magnetic run in fifty ended in another state."}}, "run_times": {"relaxation_and_ground_state": ["The learned potential PET-MAD, first guess at the structure, which DFT may not use (16 atoms): 15 s on 4 vCPUs (AMD EPYC).", "r²SCAN+rVV10 single point, 3 runs (16 atoms): from 18 s (30 k-points, light settings) to 38 s (24 k-points, spin-polarised) on 4 vCPUs, summing to 93 s.", "r²SCAN+rVV10 single point, 4 runs (16 atoms): from 8 s (30 k-points, spin-polarised, light settings) to 18 s (128 k-points) on 16 vCPUs, summing to 54 s.", "r²SCAN+rVV10 relaxation, 3 runs (16 atoms): from 10 s (24 k-points, 2 steps) to 15 s (16 k-points, 7 steps) on 16 vCPUs, summing to 39 s.", "r²SCAN+rVV10 single point with band energies, 2 runs (16 atoms, 60 k-points): 11 s (bands at 17 k-points) and 29 s (bands at 131 k-points) on 16 vCPUs (AMD EPYC).", "Together these used 43 vCPU-minutes."]}}